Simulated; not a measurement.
{"formula": "CaFeCl6", "space_group": "C2/c", "property": "refractive index and optical absorption", "method": {"name": "r²SCAN+U+rVV10 by independent particles, moved to HSE06's gap, without excitons, local fields, phonons or spin–orbit coupling", "program": "dft", "known_error": "We have no test on magnets, and in our tests on 54 other crystals with direct gaps over 1.2 eV, it missed the refractive index measured below the gap by 3% on average."}, "notes": ["Those differ slightly, which adds to the error of any difference between the runs, and can by itself fail a check.", "The onsets share the error of HSE06's gap. In our tests on 44 magnetic insulators of 3d metals, HSE06 missed the measured gap, mostly an edge of absorption, by 0.7 eV on average, and was usually too wide.", "The remaining notes are on the crystal's structure and ground state.", "In our tests on five chlorides and bromides, the gap in r²SCAN with a U was up to 1.5 eV too narrow.", "r²SCAN+U+rVV10 can choose the wrong magnetic order, or give one to a crystal that really has none."], "caution": "Some of these results are doubtful; see the notes after them.", "values": {"refractive_index_at_long_wavelengths": 2.12, "electronic_permittivity": 4.6, "refractive_index_at_589_nm": 2.74, "refractive_index_at_589_nm_by_polarisation": {"along b": 2.08, "at 23° from a": 2.0, "at 30° from c": 4.15}, "birefringence_at_long_wavelengths": 0.659, "birefringence_at_589_nm": 2.149, "abbe_number": null, "onset_of_direct_absorption_at_1_per_μm_eV": 1.63, "onset_above_band_gap_eV": 0.07, "onset_of_direct_absorption_at_10_per_μm_eV": 1.95, "direct_absorption_at_589_nm_per_μm": 20, "efficiency_of_an_ideal_solar_cell_0.5_μm_thick_by_direct_absorption_percent": 27.2}, "structure": {"cell": {"a": 6.799, "b": 11.141, "c": 10.71, "beta": 96.71}, "sites": [["Ca", "4e", 0, 0.1818, 0.25], ["Fe", "4e", 0, 0.8186, 0.25], ["Cl", "8f", 0.1236, 0.01, 0.6105], ["Cl", "8f", 0.1281, 0.3206, 0.6226], ["Cl", "8f", 0.195, 0.3542, 0.1352]], "relaxed_in": "r²SCAN+U+rVV10 (U = 2.5 eV on Fe)", "starting_structure": "a calculated one, made by putting other elements into a structure from the Materials Project or the Crystallography Open Database and relaxing it with the learned potential PET-OMat"}, "ground_state": {"method": "r²SCAN+U+rVV10", "program": "dft", "energy_above_hull_meV_per_atom": 122, "magnetic_order": "antiferromagnetic"}, "notes_on_the_results": {"notes": ["Every transition is moved up by 0.82 eV, which makes the least direct gap 1.62 eV, as in HSE06. The band gap in HSE06 is 1.56 eV, and without phonons nothing is absorbed between the two.", "The transition across r²SCAN+U+rVV10's least direct gap is forbidden or nearly so: its Kane energy 2|p|²/m is under 0.01 eV. No transition at that point up to 3.0 eV higher has a mean Kane energy of 1 eV.", "Some polarisation reaches 1 per μm at 1.62 eV, and at 1.82 eV all of them do, a spread of 0.21 eV. The first polarisation lies at 27° from c and the last at 14° from a, 83° apart.", "Up to 9 eV, the mean ε₂, smoothed by 0.1 eV, has peaks of 6.3 at 2.2 eV, 2.9 at 4.2 eV and 1.5 at 5.8 eV.", "Light of 589 nm lies above the direct gap, so the index there is the real part of a complex one, which we haven't tested and which can change fast with the wavelength. The mean index doesn't rise from 656 nm to 486, where it is 2.76 and 1.64, so it has no Abbe number.", "The mean indices, the absorption, its onsets and the efficiency are from n and k averaged over the three principal polarisations, whose permittivities are the eigenvalues of the complex tensor. The electronic permittivity is the mean of those eigenvalues in the static limit, and so needn't be the mean index squared. At 589 nm the three polarisations have indices of 2.00, 2.08 and 4.15, and coefficients 4πk/λ of 1.5, 14 and 45 per μm. The onsets that are given for single polarisations are for linear ones, which needn't be these. Where the polarisations differ much, a real film or powder can be far from their mean, depending on its grains' size and orientation.", "Sunlight (AM1.5G) offers 27.0 mA/cm² above the band gap of 1.56 eV, of which a film 500 nm thick on a mirror, with no reflection at its front, absorbs 23.6 by direct transitions. With only the radiative loss of a perfect absorber with that gap, a film's efficiency would be 27.2%. That is as uncertain as the absorption near the edge.", "The shift exceeds the gap that it corrects, so the strength of the absorption near the edge is uncertain. Where that absorption is strong, the index is uncertain too, even at long wavelengths. In a magnet one shift for all transitions is crude, and those within an ion's own shell, which colour many such crystals, are missing. Local fields would lower the index and the absorption most for light polarised perpendicular to its layers. In our tests on four layered semiconductors, that index less the one within the layers was 0.2 to 0.6 too high, so a large birefringence may be half the real one, and a small one many times too small or of the wrong sign.", "The remaining notes are on the crystal's structure and ground state.", "The crystal's relaxation began in space group P-31c with 16 atoms in the primitive cell, and didn't keep that symmetry."]}, "run_times": {"this_property": ["HSE06 single point with band energies (32 atoms, 12 k-points, bands at 8 k-points, spin-polarised): 3.2 min on 32 vCPUs (Intel Xeon).", "PBEsol+U single point (32 atoms, 4 k-points, spin-polarised): 20 s on 4 vCPUs (Intel Xeon).", "PBEsol+U single point, 5 runs (32 atoms, 4 k-points, spin-polarised): 14 to 18 s each on 16 vCPUs (Intel Xeon), summing to 79 s.", "PBEsol+U search for the lowest filling of the orbitals (32 atoms, 4 k-points, spin-polarised, light settings): 99 s on 4 vCPUs (Intel Xeon).", "HSE06 single point with band energies (32 atoms, 12 k-points, bands at 8 k-points, spin-polarised): 15 min on 32 vCPUs (Intel Xeon).", "r²SCAN+U+rVV10 single point with independent-particle optics (32 atoms, 192 k-points, 186 empty bands, k·p interpolation between the k-points, spin-polarised): 83 min on 32 vCPUs (Intel Xeon).", "r²SCAN+U+rVV10 single point with independent-particle optics (32 atoms, 192 k-points, 1 k-point for the optics, 88 empty bands, spin-polarised): 9.0 min on 16 vCPUs (Intel Xeon).", "Together these used 57 vCPU-hours."]}}